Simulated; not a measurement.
{"title": "Sb dissolved in HfB₂", "series": ["Guests in HfB₂, between the sites", "Guests in HfB₂, on the B site", "Guests in HfB₂, on the Hf site", "Sb in conducting borides, oxides and phosphides, between the sites", "Sb in conducting borides, oxides and phosphides, on a metal's site", "Sb in conducting borides, oxides and phosphides, on a non-metal's site"], "method": "Plane-wave PAW DFT in our DFT code, in a neutral periodic cell of the ideal crystal, of fixed size, at 0 K, with no zero-point energy or spin–orbit coupling. The learned potential PET-OMat-S 1.0 proposed starting structures, and gives none of the values. r²SCAN relaxed them with quicker settings: a 2×2×2 k-mesh, a smearing of 0.2 eV, coarser grids, larger cores for a host's late metals, and plane waves that fade out around 390 eV. r²SCAN's energies are single points at those structures, on a 5×5×5 mesh (interpolated from a coarser one) with that cutoff at 390 eV and a search for lower electronic and magnetic states, and are extrapolated from a smearing of 0.1 eV to none. PBEsol, RPBE and optB86b-vdW gave single points on the coarse mesh, with spin only where r²SCAN has moments and with those structures stretched to each one's own lattice, and take r²SCAN's correction for the mesh.", "definitions": "A solution energy is that of putting one guest atom in the crystal, and is positive where that costs energy. The guest comes from rhombohedral Sb. A removed host atom goes to a reservoir at either of two limits. Each is where the host meets that pure element (hexagonal close-packed Hf; α-rhombohedral B) or, if that comes first, where the other element's vacancies cost nothing. Each method has its own limits, which are named as in r²SCAN. These are outer bounds, which ignore antisites, the host's other compounds and any that the guest would form. A relaxation volume is by how much the defect would swell the crystal at a fixed shape (which the bulk modulus also assumes), from the cell's pressure. The strain energy is roughly what that swelling would take off the solution energy, and hasn't been taken off. A route's highest saddle includes the making of any vacancy, and so is its activation energy in equilibrium, along its easiest direction. Routes and sites that aren't listed aren't compared, and may be lower.", "known_errors": "These solution energies haven't been checked against measurements. Interstitials' barriers in compounds haven't been checked against measurements. In compounds, activation energies were on average 51% off the measured ones, and 9 of 10 were too high. That misses our mark for the values. In tests, a final mesh 1.6 times as dense moved 9 solution energies by 0.03 eV on average (0.9% of their size, and 0.06 eV at most). Cells of twice the size moved 15 solution energies by 0.05 eV on average (1.4% of their size, and 0.19 eV at most). VASP in our DFT code's place moved 9 solution energies by 0.01 eV on average (0.3% of their size, and 0.03 eV at most).", "doubts": ["Some of these results are doubtful; see the notes after them."], "host": {"name": "HfB₂", "structure": "AlB₂ type", "space_group": "P6/mmm (191)", "r²SCAN lattice constants, Å": [3.137, 3.137, 3.479], "r²SCAN bulk modulus, GPa": 258, "supercell": "192 sites, at least 12.55 Å from their images", "formation energy, eV per atom": {"r²SCAN": -1.07, "PBEsol": -1.08, "RPBE": -0.98, "optB86b-vdW": -1.04}, "r²SCAN mean Bader charges, e": {"Hf": 1.7, "B": -0.85}, "r²SCAN chemical potentials, in eV from the pure elements'": {"Hf-rich": {"Hf": 0.0, "B": -1.6}, "B-rich": {"Hf": -3.21, "B": 0.0}}}, "sites": {"on the Hf site": {"solution energy, eV": {"against pure Hf": {"r²SCAN": 8.43, "PBEsol": 7.88, "RPBE": 7.63, "optB86b-vdW": 7.87}, "Hf-rich": {"r²SCAN": 8.43, "PBEsol": 7.88, "RPBE": 7.63, "optB86b-vdW": 7.87}, "B-rich": {"r²SCAN": 5.22, "PBEsol": 4.64, "RPBE": 4.7, "optB86b-vdW": 4.75}}, "agreement": "r²SCAN, PBEsol, RPBE and optB86b-vdW put its value against pure Hf from 7.63 to 8.43 eV, a spread of 9% of r²SCAN's value.", "in r²SCAN": {"guest's nearest atoms' distances, Å": {"B": [2.57, 2.57, 2.57, 2.57, 2.57, 2.57, 2.57, 2.57, 2.57, 2.57, 2.57, 2.57], "Hf": [3.13, 3.13, 3.13, 3.13, 3.14, 3.14]}, "guest's Bader charge, e": 0.92, "guest's Bader volume, Å³": 14.8, "guest's moment, μB": 0.0, "relaxation volume, Å³": 6.1, "those distances in the perfect crystal, Å": {"B": [2.51, 2.51, 2.51, 2.51, 2.51, 2.51, 2.51, 2.51, 2.51, 2.51, 2.51, 2.51], "Hf": [3.14, 3.14, 3.14, 3.14, 3.14, 3.14]}, "guest's distance from the site, Å": 0.0, "largest move of a host atom, Å": 0.07, "strain energy of the fixed cell, eV": 0.02, "atoms around the guest (x y z from it, Å)": "B -1.58 -0.91 1.80; B -1.58 -0.91 -1.80; B 0.01 -1.83 1.80; B -1.58 0.92 1.80; B 0.01 -1.83 -1.80; B -1.58 0.92 -1.80; B 1.59 0.92 -1.80; B 1.59 -0.92 -1.80; B 1.59 -0.92 1.80; B 0.00 1.84 -1.80; B 0.00 1.84 1.80; B 1.59 0.92 1.80; Hf -1.56 -2.71 0.00; Hf -3.13 0.00 0.00; Hf 1.57 -2.71 0.00; Hf -1.56 2.72 0.00; Hf 1.57 2.72 0.00; Hf 3.14 0.00 0.00"}}, "on the B site": {"solution energy, eV": {"against pure B": {"r²SCAN": 9.08, "PBEsol": 8.74, "RPBE": 8.79, "optB86b-vdW": 8.79}, "Hf-rich": {"r²SCAN": 7.47, "PBEsol": 7.12, "RPBE": 7.32, "optB86b-vdW": 7.23}, "B-rich": {"r²SCAN": 9.08, "PBEsol": 8.74, "RPBE": 8.79, "optB86b-vdW": 8.79}}, "agreement": "r²SCAN, PBEsol, RPBE and optB86b-vdW put its value against pure B from 8.74 to 9.08 eV, a spread of 4% of r²SCAN's value.", "in r²SCAN": {"guest's nearest atoms' distances, Å": {"B": [2.1, 2.1, 2.1], "Hf": [2.66, 2.66, 2.66, 2.66, 2.66, 2.66]}, "guest's Bader charge, e": -0.79, "guest's Bader volume, Å³": 17.5, "guest's moment, μB": 0.0, "relaxation volume, Å³": 19.7, "those distances in the perfect crystal, Å": {"B": [1.81, 1.81, 1.81]}, "guest's distance from the site, Å": 0.0, "largest move of a host atom, Å": 0.29, "strain energy of the fixed cell, eV": 0.16, "atoms around the guest (x y z from it, Å)": "B -1.82 -1.05 0.00; B 0.00 2.10 0.00; B 1.82 -1.05 0.00; Hf 0.00 -1.91 1.84; Hf -1.66 0.96 1.84; Hf -1.66 0.96 -1.84; Hf 0.00 -1.91 -1.84; Hf 1.66 0.96 1.84; Hf 1.66 0.96 -1.84; B 3.19 0.00 0.00; B 1.59 2.77 0.00; B -1.60 2.77 0.00; B 1.60 -2.77 0.00; B -3.20 0.00 0.00; B -1.60 -2.77 0.00"}}, "added, as an interstitial": {"solution energy, eV": {"r²SCAN": 14.91, "PBEsol": 14.53, "RPBE": 14.27, "optB86b-vdW": 14.41}, "agreement": "r²SCAN, PBEsol, RPBE and optB86b-vdW put it from 14.27 to 14.91 eV, a spread of 4% of r²SCAN's value.", "in r²SCAN": {"form": "The guest is on a site of B, 0.13 Å from its centre. Empty or shared site: B (3.0 Å from the guest). An atom of B (2.6 Å from the guest) lies off the sites, 1.5 Å from an atom of B. An atom of B (3.4 Å from the guest) lies off the sites, 1.5 Å from an atom of B.", "guest's nearest atoms' distances, Å": {"B": [2.12, 2.15, 2.17, 2.58], "Hf": [2.63, 2.66, 2.68, 2.69, 2.7, 2.72]}, "guest's moment, μB": 0.0, "relaxation volume, Å³": 31.6, "atoms around the guest (x y z from it, Å)": "B 1.76 1.17 0.04; B -1.84 1.12 0.08; B -0.08 -2.14 0.33; B 1.53 -2.02 -0.49; Hf -1.73 -0.84 -1.79; Hf 1.59 -0.92 1.93; Hf 1.65 -0.65 -2.01; Hf -0.05 2.01 -1.78; Hf -1.69 -0.88 1.91; Hf -0.06 1.96 1.88; B -1.67 -2.70 0.09; B 3.18 0.17 0.04; B -3.24 0.09 0.07; B 1.54 2.87 0.06; B -1.65 2.84 0.07; B 1.30 -3.04 0.58", "strain energy of the fixed cell, eV": 0.42}}}, "compared": {"Hf-rich": {"lowest of these sites": {"r²SCAN": "B site", "PBEsol": "B site", "RPBE": "B site", "optB86b-vdW": "B site"}, "each route's highest saddle over the guest on its lowest site, eV": {"as an interstitial": {"r²SCAN": 10.33, "PBEsol": 10.4, "RPBE": 9.59, "optB86b-vdW": 10.05}, "by Hf vacancies": {"r²SCAN": 10.21, "PBEsol": 10.78, "RPBE": 9.27, "optB86b-vdW": 10.14}}, "lowest of these routes": {"r²SCAN": "by Hf vacancies", "PBEsol": "as an interstitial", "RPBE": "by Hf vacancies", "optB86b-vdW": "as an interstitial"}}, "B-rich": {"lowest of these sites": {"r²SCAN": "Hf site", "PBEsol": "Hf site", "RPBE": "Hf site", "optB86b-vdW": "Hf site"}, "each route's highest saddle over the guest on its lowest site, eV": {"as an interstitial": {"r²SCAN": 12.59, "PBEsol": 12.88, "RPBE": 12.21, "optB86b-vdW": 12.53}, "by Hf vacancies": {"r²SCAN": 6.04, "PBEsol": 6.79, "RPBE": 6.02, "optB86b-vdW": 6.37}}, "lowest of these routes": {"r²SCAN": "by Hf vacancies", "PBEsol": "by Hf vacancies", "RPBE": "by Hf vacancies", "optB86b-vdW": "by Hf vacancies"}}}, "notes_on_the_results": {"doubts": ["The route as an interstitial has doubts, which its own record lists.", "The route by Hf vacancies has doubts, which its own record lists."]}, "run_times": ["r²SCAN relaxation of the perfect supercell, in our DFT code (192 atoms): 156 s on 16 vCPUs (AMD EPYC).", "r²SCAN single points at the full cutoff, on the fine mesh with a search for lower electronic states, and on the coarse mesh, in our DFT code (192 atoms): 618 s on 32 vCPUs (AMD EPYC).", "single points in PBEsol, RPBE, optB86b-vdW, in our DFT code (192 atoms): 311 s on 8 vCPUs (AMD EPYC).", "relaxations of a reference crystal or molecule in each functional, in our DFT code, 8 runs (2 to 36 atoms): 8 to 56 s each on 8 vCPUs (AMD EPYC).", "a search for single sites' forms with the learned potential PET-OMat-S 1.0, which only proposes structures, 2 runs (192 atoms): 127 to 141 s each on 4 vCPUs (AMD EPYC).", "r²SCAN relaxations of one site, in our DFT code, 2 runs (192 atoms): 250 to 292 s each on 8 vCPUs (AMD EPYC 9755).", "r²SCAN single points at the full cutoff, on the fine mesh with a search for lower electronic states, and on the coarse mesh, in our DFT code, 9 runs (192 to 193 atoms): 39 to 53 s each on one H100.", "single points in PBEsol, RPBE, optB86b-vdW, in our DFT code, 3 runs (192 to 193 atoms): 12 to 61 s each on one H100.", "a search for forms and paths with the learned potential PET-OMat-S 1.0, which only proposes structures, 2 runs (193 atoms): 9,487 to 9,590 s each on 8 vCPUs (AMD EPYC).", "a stretch of the search for the lowest path, which is many r²SCAN relaxations and elastic bands, in our DFT code (193 atoms): 1,478 s on one H100."]}